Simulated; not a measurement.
{"formula": "RbLuMnS3", "space_group": "Cmcm", "property": "altermagnetism and spin splitting", "method": {"name": "r²SCAN+rVV10", "program": "dft", "known_error": "Its classing of a given order agreed with a second analysis for all 137 antiferromagnets in our tests, so it is as sure as the calculated order and structure."}, "notes": ["In the calculated order, spins are opposed in all of the Mn–Mn pairs at 3.94 Å and in none at 5.33 Å. The real crystal's pattern can be another.", "The remaining notes are on the crystal's structure and ground state.", "Without a U, the gap in r²SCAN+rVV10 of a compound with moments on an open d shell can be several times too narrow.", "r²SCAN+rVV10 can choose the wrong magnetic order, or give one to a crystal that really has none."], "values": {"is_altermagnet": false, "largest_spin_moment_within_a_sphere_μB": 3.96}, "structure": {"cell": {"a": 3.937, "b": 14.542, "c": 10.392}, "sites": [["Rb", "4c", 0, 0.2614, 0.25], ["Lu", "4a", 0, 0, 0], ["Mn", "4c", 0, 0.5409, 0.25], ["S", "4c", 0, 0.9462, 0.25], ["S", "8f", 0, 0.3796, 0.5545]], "relaxed_in": "r²SCAN+rVV10", "starting_structure": "a calculated one from the Open Quantum Materials Database"}, "ground_state": {"method": "r²SCAN+rVV10", "program": "dft", "energy_above_hull_meV_per_atom": 4, "magnetic_order": "antiferromagnetic"}, "notes_on_the_results": {"notes": ["It isn't an altermagnet, since a translation takes one spin's atoms to the other's, which makes the two spins' bands the same at every k-point. None of the orders that were searched is one."]}}